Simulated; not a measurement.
{"formula": "La3Au8Sn3", "space_group": "Immm", "property": "optical response and colour of a metal", "method": {"name": "r²SCAN", "program": "dft", "known_error": "In our tests on 21 metals, its reflectance near 633 nm missed the measured one by 4 percentage points in the median, but by 19 to 28 in copper, TiN and AuAl₂, and in an earlier test by 38 in VN."}, "notes": ["The spectrum is that of independent particles, without local fields or spin–orbit coupling. The free electrons' damping isn't calculated, but taken as 0.1 eV. The transitions between bands are smeared by 0.1 eV, and their lifetimes, which would smooth peaks and dips, are left out.", "A reflectance is a flat surface's at normal incidence, and the colour is that of its mirror reflection in daylight. They and ε are means over polarisations. The film is free-standing and has that mean ε, and the sunlight is AM1.5G. The sphere is far smaller than the wavelength, and a value for a range is a mean over photon energy.", "r²SCAN puts the filled d bands of Au too high, so any transitions from them begin too low, in a true metal by some tenths of an eV. r²SCAN misplaces the f levels of La, so the transitions from or to them are unreliable.", "The lowest plasmon is taken as the first energy at which ε₁ rises through zero with an ε₂ under 2, or under 5 if that zero is sharp. The strongest peak of energy loss can lie far higher. Over 8 eV ε₁ often grazes zero, so the plasmon can be many eV wide, and another zero could have counted. Its energy hasn't been tested against measurement."], "structure": {"cell": {"a": 4.644, "b": 10.083, "c": 13.838}, "sites": [["La", "2a", 0, 0, 0], ["La", "4i", 0, 0, 0.2999], ["Au", "8l", 0, 0.2849, 0.1381], ["Au", "8l", 0, 0.3662, 0.3344], ["Sn", "2d", 0.5, 0, 0.5], ["Sn", "4h", 0, 0.218, 0.5]], "relaxed_in": "r²SCAN", "starting_structure": "a calculated one from the Alexandria database"}, "values": {"unscreened_plasma_energy_of_free_electrons_eV": 3.26, "least_unscreened_plasma_energy_over_polarisations_eV": 2.91, "polarisation_of_plasmon_and_onset": "along a", "lowest_plasmon_eV": 11.39, "interband_onset_eV": null, "reflectance_percent": {"450 nm": 55, "550 nm": 61, "633 nm": 67, "650 nm": 68}, "permittivity_at_633_nm": {"ε1": -11, "ε2": 18}, "interband_ε2": {"0.5 eV": 76, "0.75 eV": 64, "1 eV": 53, "1.25 eV": 48, "1.5 eV": 37, "2 eV": 17, "3 eV": 9.9, "5 eV": 6.4}, "plasmonic_quality_−ε1/ε2_at_633_nm": 0.64, "colour_CIELAB": {"L*": 83, "a*": 1, "b*": 6, "C*": 7}, "sunlight_absorbed_by_an_opaque_piece_percent": 35, "daylight_through_a_10_nm_film_percent": 27, "width_of_hyperbolic_range_eV": 0.0, "absorption_of_a_small_sphere_in_water_um2_per_um3": {"400 to 700 nm": 19, "700 to 1350 nm": 3.5}, "mean_interband_ε2_from_800_to_2500_nm": 54}, "ground_state": {"method": "r²SCAN", "program": "dft", "energy_above_hull_meV_per_atom": 58, "magnetic_order": "none"}, "notes_on_the_results": {"notes": ["The free electrons' plasma energy is 3.26 eV (3.8 along a, 3.0 along b and 2.9 along c). The plasmon is given for light polarised along a, where the crystal conducts best. That polarisation's ε₁ first rises through zero at 0.63 eV, but with an ε₂ of 63 that is too damped to count as a plasmon. The lowest zero that is sharp, or has little loss, is the plasmon at 11.39 eV.", "For light polarised along a, the ε₂ of the transitions between bands is already over 1 at 0.3 eV, the lowest energy that is looked at, so no onset is given. A clear window, in which it stays under 1 just above the plasmon, is looked for only where the plasmon lies under 5 eV.", "At 633 nm, by axis, ε is −12 + 16i along a, −15 + 20i along b and −6.9 + 18i along c. Depending on the polarisation, it reflects 68% along a, 71% along b and 61% along c, a contrast of 11 points by the unrounded values.", "The absorption of a small sphere of it in water has no strong, clear peak between 0.5 and 5 eV, but rises to 72 μm² per μm³ by 5 eV. The sphere's plasmon needs ε₁ near −3.5 and a small ε₂.", "From 0.57 eV to 1.22 eV, ε₁ is negative for one polarisation and positive for another. But to count as hyperbolic it has to be larger in size than ε₂ in both, and no such range is 0.05 eV wide. Within that stretch it comes nearest at 0.72 eV, where ε is 5.3 + 64i along a, 3.6 + 64i along b and −8.6 + 74i along c.", "The remaining notes are on the crystal's structure and ground state.", "Another structure of this formula, one from Alexandria in space group C2/m, lies 48 meV per atom below the crystal."]}, "run_times": {"this_property": ["r²SCAN single point with independent-particle optics (14 atoms, 288 k-points, 144-point k-mesh for the optics, 242 bands, k·p interpolation between the k-points): 82 s on 16 vCPUs (Intel Xeon)."]}}